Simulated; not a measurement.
{"formula": "ThAgIn", "space_group": "P6_3/mmc", "property": "relaxed structure and formation energy", "method": {"name": "r²SCAN", "program": "our DFT code", "known_error": "On alloys and other crystals with few anions or none in our tests, it missed measured formation enthalpies by 0.05 eV per atom and volumes by 1.5% on average. Its competing phases and elements may have used any of our builds. Put on one zero, their energies agreed within 0.13 meV per atom in nine of ten, but about one magnetic run in fifty ended in another state."}, "notes": ["A learned potential took the relaxation's first steps, and DFT finished it. No distortion of lower symmetry was looked for, except any that an order of spins or orbitals brings, so the crystal may be unstable against one.", "The values with spin–orbit coupling rest on a further run, with no atom moved. All the others leave it out. In our tests on ThN and ThTe, the coupling raised the formation energy by 0.01 eV per atom in our DFT code, but by 0.06 and 0.03 in VASP.", "The hull is built from a list of measured and predicted phases of these elements, in the same method. Most of those were relaxed by a learned potential and then loosely by DFT, which in a few left the potential's cell as it was.", "In our tests the cohesive energies of 22 transition metals missed by 0.4 eV per atom on average, and a compound carries its elements' errors in proportion.", "In our tests the cohesive energies of Th to Cm missed by up to 1 eV per atom.", "The states at the Fermi level are averaged over about 0.1 eV.", "The formation energy is relative to fcc Th, fcc Ag and tetragonal In.", "Thorium has no stable isotope, so this crystal is radioactive."], "caution": "Some of these results are doubtful; see the notes after them.", "values": {"formation_energy_eV_per_atom": -0.319, "energy_above_hull_meV_per_atom": 16, "cohesive_energy_eV_per_atom": 4.06, "band_gap_eV": 0.0, "states_at_fermi_level_per_eV_per_atom": 0.73, "unenhanced_sommerfeld_coefficient_mJ_per_K2_per_mol_of_atoms": 1.71, "density_g_per_cm3": 10.2, "volume_Å3_per_atom": 24.68, "magnetic_order": "none", "list_of_orders": [{"order": "parallel spins", "energy_meV_per_magnetic_atom": -2.6}, {"order": "no moments", "energy_meV_per_magnetic_atom": 0}], "formation_energy_with_spin_orbit_eV_per_atom": -0.32, "band_gap_with_spin_orbit_eV": 0.0, "states_at_fermi_level_with_spin_orbit_per_eV_per_atom": 0.73, "dimensions_of_bonding": 3, "is_polar": false, "nearest_neighbours_Å": {"Ag–In": 2.88, "Th–Ag": 3.35}, "neighbours": {"Th": "6 Ag at 3.35 Å, 6 In at 3.35 Å and 2 Th at 3.45 Å", "Ag": "5 In (3 at 2.88 and 2 at 3.45 Å) and 6 Th at 3.35 Å", "In": "5 Ag (3 at 2.88 and 2 at 3.45 Å) and 6 Th at 3.35 Å"}, "lowest_mixture_of_other_formulas": [{"formula": "Th3In5", "space_group": "Cmcm", "share_of_atoms": 0.533, "formation_energy_eV_per_atom": -0.49, "structure_is_from": "the Materials Project"}, {"formula": "ThAg2", "space_group": "P6/mmm", "share_of_atoms": 0.278, "formation_energy_eV_per_atom": -0.156, "structure_is_from": "the Materials Project"}, {"formula": "Th14Ag51", "space_group": "P-6", "share_of_atoms": 0.188, "formation_energy_eV_per_atom": -0.136, "structure_is_from": "the Materials Project"}], "energy_above_that_mixture_meV_per_atom": 11}, "structure": {"cell": {"a": 4.981, "c": 6.891}, "sites": [["Th", "2a", 0, 0, 0], ["Ag", "2c", "1/3", "2/3", 0.25], ["In", "2d", "1/3", "2/3", 0.75]], "relaxed_in": "r²SCAN", "before_relaxation": {"source": "a calculated one from the Open Quantum Materials Database", "space_group": "P6_3/mmc", "cell": {"a": 5.022, "c": 6.794}, "sites": [["Th", "2a", 0, 0, 0], ["Ag", "2c", "1/3", "2/3", 0.25], ["In", "2d", "1/3", "2/3", 0.75]]}}, "notes_on_the_results": {"notes": ["The crystal lies 16 meV per atom above another structure of this formula, one from OQMD in space group P-6m2. That structure has a formation energy of −0.335 eV per atom and 24.9 Å³ per atom, and is listed with 3 atoms in its primitive cell. On its own mesh of k-points, that structure's gap is zero in r²SCAN.", "This is the lowest state found from eight collinear starts. The list's distances and energies, per Th, are from rougher runs with fewer k-points, on the structure relaxed from parallel spins. The differences below zero are too small for those runs to tell, and the lowest had no final run."]}, "run_times": {"relaxation_and_ground_state": ["The learned potential PET-MAD, first guess at the structure, which DFT may not use (6 atoms): 11 s on 4 vCPUs (Intel Xeon).", "Our DFT code, r²SCAN single point, 13 runs: from 8 s (6 atoms, 294 k-points, light settings) to 89 s (12 atoms, 147 k-points, spin-polarised, light settings) on 4 vCPUs (Intel Xeon), summing to 5.2 min.", "Our DFT code, r²SCAN single point (12 atoms, 144 k-points, spin-polarised, light settings): 29 s on 16 vCPUs (Intel Xeon).", "Our DFT code, r²SCAN relaxation (6 atoms, 384 k-points, 5 steps): 19 s on 4 vCPUs (Intel Xeon).", "Our DFT code, r²SCAN relaxation (6 atoms, 700 k-points, 5 steps): 11 s on 16 vCPUs (Intel Xeon).", "Our DFT code, r²SCAN single point with band energies (6 atoms, 384 k-points, bands at 146 k-points): 25 s on 4 vCPUs (Intel Xeon).", "Our DFT code, r²SCAN single point with density of states (6 atoms, 180 k-points, 1,440-point k-mesh for the density of states): 15 s on 4 vCPUs (Intel Xeon).", "Our DFT code, r²SCAN+SOC single point with density of states (6 atoms, 180 k-points, 1,440-point k-mesh for the density of states): 22 s on 16 vCPUs (Intel Xeon).", "Together these used 42 vCPU-minutes."]}}